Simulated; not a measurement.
{"formula": "TaNiIr2", "space_group": "P4/mmm", "property": "Bader charges", "method": {"name": "r²SCAN, with Bader's analysis of the density", "program": "our DFT code", "known_error": "In our tests on over 100 crystals, our DFT code's and VASP's mean charges of an element differed by 0.01 e in the median, and by about 0.3 e at most, in perchlorates, where our DFT code's match a calculation with all the electrons."}, "notes": ["A Bader charge is not an oxidation state: in a salt it's usually smaller, and in an alloy it also counts how the atoms share the space.", "Our own script averages the atoms' charges, and gives any maximum of the density on a bond between two like atoms of a non-metal or metalloid to those atoms.", "Electrons between the atoms, as in an electride, count as an atom's unless the density has a maximum there.", "The values leave out spin–orbit coupling.", "The remaining notes are on the crystal's structure and ground state.", "r²SCAN can give a metal moments that are too large, or that the real one lacks, and can choose the wrong order."], "values": {"mean_charges_e": {"Ta": 1.7, "Ni": 0.02, "Ir": -0.86}, "mean_basin_volumes_Å3": {"Ta": 11.5, "Ni": 10.7, "Ir": 17.0}}, "structure": {"cell": {"a": 3.893, "c": 3.709}, "sites": [["Ta", "1a", 0, 0, 0], ["Ni", "1c", 0.5, 0.5, 0], ["Ir", "2e", 0, 0.5, 0.5]], "relaxed_in": "r²SCAN", "starting_structure": "a calculated one from the Alexandria database"}, "ground_state": {"method": "r²SCAN", "program": "our DFT code", "energy_above_hull_meV_per_atom": 38, "magnetic_order": "ferromagnetic"}, "run_times": {"this_property": ["Our DFT code, r²SCAN single point with Bader charges (4 atoms, 3,718 k-points, spin-polarised): 65 s on 4 vCPUs (AMD EPYC)."]}}